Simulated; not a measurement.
{"formula": "BaMg4Zn2", "space_group": "Cmmm", "property": "Bader charges", "method": {"name": "r²SCAN, with Bader's analysis of the density", "program": "our DFT code", "known_error": "In our tests on over 100 crystals, our DFT code's and VASP's mean charges of an element differed by 0.01 e in the median, and by about 0.3 e at most, in perchlorates, where our DFT code's match a calculation with all the electrons."}, "notes": ["Sites are numbered by element in the order of the structure's list, and are given only where an element's atoms differ by 0.05 e or more.", "A Bader charge is not an oxidation state: in a salt it's usually smaller, and in an alloy it also counts how the atoms share the space.", "Our own script averages the atoms' charges, and gives any maximum of the density on a bond between two like atoms of a non-metal or metalloid to those atoms.", "Electrons between the atoms, as in an electride, count as an atom's unless the density has a maximum there."], "structure": {"cell": {"a": 4.59, "b": 16.499, "c": 4.63}, "sites": [["Ba", "2a", 0, 0, 0], ["Mg", "4i", 0, 0.3169, 0], ["Mg", "4j", 0, 0.1833, 0.5], ["Zn", "4j", 0, 0.4186, 0.5]], "relaxed_in": "r²SCAN", "starting_structure": "a calculated one from the Alexandria database"}, "values": {"mean_charges_e": {"Ba": 1.16, "Mg": 0.62, "Zn": -1.81}, "charges_of_unlike_sites_e": {"Mg1": 0.54, "Mg2": 0.69}, "mean_basin_volumes_Å3": {"Ba": 29.2, "Mg": 17.4, "Zn": 38.3}}, "ground_state": {"method": "r²SCAN", "program": "our DFT code", "energy_above_hull_meV_per_atom": 22, "magnetic_order": "none"}, "run_times": {"this_property": ["Our DFT code, r²SCAN single point with Bader charges (7 atoms, 512 k-points): 20 s on 16 vCPUs (AMD EPYC)."]}}